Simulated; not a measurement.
{"formula": "MgNiCuIn", "space_group": "F-43m", "property": "plasma frequency and Fermi velocity", "method": {"name": "r²SCAN", "program": "The DFT code and BoltzTraP2 26.3.1", "known_error": "In our tests on 28 metals, its plasma frequencies missed the measured ones by 13% in the median and were mostly too high, most of all in the magnets Fe and FeSn, at 1.7 and 2.6 times the measured."}, "notes": ["BoltzTraP2 interpolated the bands from 120 irreducible k-points. The sums over the Fermi surface are at 300 K, without spin–orbit coupling. The plasma frequency is Drude's, unscreened. All electrons are taken to have one mean free path λ, which isn't calculated. Correlations that make electrons heavier are left out."], "values": {"plasma_frequency_eV": 7.27, "rms_fermi_velocity_1e5_m_per_s": 9.17, "resistivity_times_mean_free_path_1e-16_ohm_m2": 8.56}, "structure": {"cell": {"a": 6.204}, "sites": [["Mg", "4a", 0, 0, 0], ["Ni", "4c", 0.25, 0.25, 0.25], ["Cu", "4d", 0.75, 0.75, 0.75], ["In", "4b", 0.5, 0.5, 0.5]], "relaxed_in": "r²SCAN", "starting_structure": "a calculated one from the Open Quantum Materials Database"}, "ground_state": {"method": "r²SCAN", "program": "dft", "energy_above_hull_meV_per_atom": 44, "magnetic_order": "none"}, "notes_on_the_results": {"notes": ["On their own k-mesh, these sums have 0.36 states per eV and atom at the Fermi level."]}, "run_times": {"this_property": ["r²SCAN single point with band energies, 3 runs (4 atoms, 9×9×9 k-mesh): from 7 s (bands at 56 k-points) to 13 s (bands at 320 k-points) on 4 vCPUs (AMD EPYC), summing to 29 s.", "BoltzTraP2, band interpolation and Boltzmann transport, 2 runs (4 atoms, 3 bands): 12 s (56 irreducible k-points) and 13 s (120 irreducible k-points) on 4 vCPUs (AMD EPYC).", "Together these used 3.6 vCPU-minutes."]}}